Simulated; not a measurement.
{"formula": "BaRhPt2In4", "space_group": "R-3m", "property": "Bader charges", "method": {"name": "r²SCAN, with Bader's analysis of the density", "program": "our DFT code", "known_error": "In our tests on over 100 crystals, our DFT code's and VASP's mean charges of an element differed by 0.01 e in the median, and by about 0.3 e at most, in perchlorates, where our DFT code's match a calculation with all the electrons."}, "notes": ["Sites are numbered by element in the order of the structure's list, and are given only where an element's atoms differ by 0.05 e or more.", "A Bader charge is not an oxidation state: in a salt it's usually smaller, and in an alloy it also counts how the atoms share the space.", "Our own script averages the atoms' charges, and gives any maximum of the density on a bond between two like atoms of a non-metal or metalloid to those atoms.", "Electrons between the atoms, as in an electride, count as an atom's unless the density has a maximum there.", "The values leave out spin–orbit coupling."], "values": {"mean_charges_e": {"Ba": 1.24, "Rh": -0.57, "Pt": -1.18, "In": 0.42}, "charges_of_unlike_sites_e": {"In1": 0.76, "In2": 0.09}, "mean_basin_volumes_Å3": {"Ba": 30.7, "Rh": 17.8, "Pt": 25.8, "In": 21.2}}, "structure": {"cell": {"a": 4.543, "c": 31.036}, "sites": [["Ba", "3a", 0, 0, 0], ["Rh", "3b", 0, 0, 0.5], ["Pt", "6c", 0, 0, 0.226], ["In", "6c", 0, 0, 0.1354], ["In", "6c", 0, 0, 0.4088]], "relaxed_in": "r²SCAN", "starting_structure": "a calculated one from the Alexandria database"}, "ground_state": {"method": "r²SCAN", "program": "our DFT code", "energy_above_hull_meV_per_atom": 91, "magnetic_order": "none"}, "run_times": {"this_property": ["Our DFT code, r²SCAN single point with Bader charges (8 atoms, 578 k-points): 20 s on 4 vCPUs (AMD EPYC)."]}}